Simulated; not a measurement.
{"formula": "Ba2InNbO6", "space_group": "Fm-3m", "property": "refractive index and optical absorption", "method": {"name": "r²SCAN by independent particles, moved to HSE06's gap, without excitons, local fields, phonons or spin–orbit coupling", "program": "dft", "known_error": "In our tests on 54 crystals with direct gaps over 1.2 eV, it missed the refractive index measured below the gap by 3% on average, while Abbe numbers were about a quarter too high, and absorption near the edge was often only half the measured."}, "notes": ["The onsets share the error of HSE06's gap. In our tests on 35 oxides of early transition metals to which it gave over 4 eV, HSE06's gap was always wider than the measured one, mostly an edge of absorption, by 1.0 eV on average.", "The remaining notes are on the crystal's structure and ground state.", "In a wide-gap oxide of Ti, V, Nb, Ta, Mo or W, the gap in r²SCAN is typically 0 to 15% below the measured edge of absorption, by our tests."], "values": {"refractive_index_at_long_wavelengths": 2.07, "electronic_permittivity": 4.28, "refractive_index_at_589_nm": 2.11, "abbe_number": 33, "onset_of_direct_absorption_at_1_per_μm_eV": 5.26, "onset_above_band_gap_eV": 0.14, "onset_of_direct_absorption_at_10_per_μm_eV": 5.54, "direct_absorption_at_589_nm_per_μm": 0, "efficiency_of_an_ideal_solar_cell_0.5_μm_thick_by_direct_absorption_percent": 0.0}, "structure": {"cell": {"a": 8.307}, "sites": [["Ba", "8c", 0.25, 0.25, 0.25], ["In", "4a", 0, 0, 0], ["Nb", "4b", 0.5, 0.5, 0.5], ["O", "24e", 0.2603, 0, 0]], "relaxed_in": "r²SCAN", "starting_structure": "a calculated one from the Materials Project"}, "ground_state": {"method": "r²SCAN", "program": "dft", "energy_above_hull_meV_per_atom": 0, "magnetic_order": "none"}, "notes_on_the_results": {"notes": ["Every transition is moved up by 1.08 eV, which makes the least direct gap 5.17 eV, as in HSE06. The band gap in HSE06 is 5.12 eV, and without phonons nothing is absorbed between the two.", "The transition across r²SCAN's least direct gap, at X, is forbidden or nearly so: its Kane energy 2|p|²/m is under 0.01 eV. The first transition at that point whose mean Kane energy is 1 eV or more lies 0.80 eV higher.", "Up to 12 eV, the mean ε₂, smoothed, has peaks of 6.7 at 6.4 eV, 6.2 at 6.8 eV and 5.4 at 10.6 eV."]}, "run_times": {"this_property": ["HSE06 single point (10 atoms, 4×4×4 k-mesh): 24 s on 16 vCPUs (Intel Xeon).", "r²SCAN single point with independent-particle optics, 2 runs (10 atoms, 5×5×5 k-mesh): 6 s (1 k-point for the optics, 34 empty bands) and 91 s (47 empty bands) on 4 vCPUs (AMD EPYC).", "Together these used 13 vCPU-minutes."]}}